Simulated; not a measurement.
{"formula": "C4H4O2", "space_group": "P-1", "property": "relaxed structure and formation energy", "method": {"name": "r²SCAN+rVV10", "program": "dft", "known_error": "On molecular and organic crystals with hydrogen in our tests, none with a Hubbard U, it put 14 formation energies 0.1 eV per atom below their measured enthalpies, and made volumes 5% too small, on average. Its competing phases and elements may have used any of our builds. Put on one zero, their energies agreed within 0.13 meV per atom in nine of ten, but about one magnetic run in fifty ended in another state."}, "notes": ["The hull is built from a list of measured and predicted phases of these elements, in the same method. Most of those were relaxed by a learned potential and then loosely by DFT, which in a few left the potential's cell as it was.", "The formation energy leaves out zero-point energy, which matters with so much hydrogen.", "The cohesive energy is relative to free atoms, and not to free molecules.", "An organic compound can lie far above the hull and still keep, since its bonds change only over high barriers.", "A label such as C1 counts that element's sites, in the structure's order.", "The formation energy is relative to graphite, H₂ molecules and O₂ molecules.", "In a crystal of molecules, the gap in r²SCAN+rVV10 was typically 35 to 45% narrower than by G₀W₀ in our tests."], "values": {"formation_energy_eV_per_atom": -0.283, "energy_above_hull_meV_per_atom": 358, "cohesive_energy_eV_per_atom": 4.87, "band_gap_eV": 4.1, "gap_is_direct": false, "least_direct_gap_eV": 4.24, "density_g_per_cm3": 1.46, "volume_Å3_per_atom": 9.58, "magnetic_order": "none", "dimensions_of_bonding": 0, "is_polar": false, "nearest_neighbours_Å": {"H–O": 1.02, "C–H": 1.09, "C–C": 1.21, "C–O": 1.24}, "neighbours": {"C1 and C3": "2 C (1 at 1.21 and 1 at 1.42 to 1.44 Å) (178 to 179° apart)", "C2": "3 H at 1.09 Å and 1 C at 1.44 Å", "C4": "2 O at 1.24 and 1.31 Å and 1 C at 1.42 Å", "H1": "1 O at 1.02 Å, facing 1 O at 1.57 Å (O–H···O 175°)", "H2, H3 and H4": "1 C at 1.09 Å", "O1": "1 H at 1.02 Å and 1 C at 1.31 Å", "O2": "1 C at 1.24 Å"}, "lowest_mixture_of_other_formulas": [{"formula": "H2O", "space_group": "R-3", "share_of_atoms": 0.6, "formation_energy_eV_per_atom": -1.067, "structure_is_from": "the Materials Project"}, {"formula": "C", "share_of_atoms": 0.4}], "energy_above_that_mixture_meV_per_atom": 358}, "measured": ["Measured at 154 K: a = 5.036 Å, b = 6.976 Å, c = 7.115 Å, α = 112.96°, β = 97.03° and γ = 107.71° (Saraswatula et al., New Journal of Chemistry, 2015; COD 7054715). The relaxed volume is 9.1% smaller. In the measured cell, the relaxed fractional coordinates put every atom but H within 0.07 Å of its measured place, and every H within 0.21 Å. A measured place of H is often rough, above all where it was found with X-rays, which hardly see H and put it too near the atom that it is bonded to.", "Measured: volume 10.54 Å³/atom (154 K, diffraction).", "Measured: volume 10.66 Å³/atom (190 K, diffraction)."], "structure": {"cell": {"a": 4.863, "b": 6.68, "c": 6.885, "alpha": 112.47, "beta": 97.81, "gamma": 105.69}, "sites": [["C", "2i", 0.0938, 0.4402, 0.2383], ["C", "2i", 0.1912, 0.7428, 0.8568], ["C", "2i", 0.3324, 0.5948, 0.3151], ["C", "2i", 0.3831, 0.2277, 0.6017], ["H", "2i", 0.0427, 0.0943, 0.6833], ["H", "2i", 0.1796, 0.8966, 0.9857], ["H", "2i", 0.2756, 0.7885, 0.7346], ["H", "2i", 0.3508, 0.6871, 0.9312], ["O", "2i", 0.2478, 0.2186, 0.7525], ["O", "2i", 0.2754, 0.0955, 0.405]], "relaxed_in": "r²SCAN+rVV10", "before_relaxation": {"source": "a measured one from the Crystallography Open Database", "space_group": "P-1", "cell": {"a": 5.036, "b": 6.976, "c": 7.115, "alpha": 112.96, "beta": 97.03, "gamma": 107.71}, "sites": [["C", "2i", 0.0993, 0.4475, 0.2391], ["C", "2i", 0.1875, 0.7358, 0.8557], ["C", "2i", 0.332, 0.5959, 0.3139], ["C", "2i", 0.3819, 0.2258, 0.6018], ["H", "2i", 0.071, 0.102, 0.676], ["H", "2i", 0.1728, 0.8727, 0.9578], ["H", "2i", 0.2616, 0.7641, 0.744], ["H", "2i", 0.3201, 0.6932, 0.9288], ["O", "2i", 0.2477, 0.2156, 0.7426], ["O", "2i", 0.2816, 0.0984, 0.4088]]}}, "notes_on_the_results": {"notes": ["DFT reaches this structure both by itself and after a learned potential has taken the relaxation's first steps. No distortion of lower symmetry was looked for, except any that an order of spins or orbitals brings, so the crystal may be unstable against one.", "Its volume ends 9% smaller than in the measured structure from which it began. The calculation leaves out thermal and zero-point expansion.", "The strongest bonds, judged by their lengths, form separate C₄H₄O₂ groups, and the shortest contact between those is H–O at 1.57 Å. Between atoms other than H it is O–O at 2.58 Å.", "Another structure of this formula, in space group P2_12_12_1, made of separate C₆H₆O₃ molecules, lies 154 meV per atom below the crystal. That structure has a formation energy of −0.436 eV per atom and 8.8 Å³ per atom, and is listed with 60 atoms in its primitive cell. On its own mesh of k-points, that structure's gap is 4.2 eV in r²SCAN+rVV10.", "No moments survive from a start with parallel spins.", "The band gap is indirect, from the zone-boundary point k = (0.5, −0.5, 0) to a point near k = (0.1, −0.33, 0.5). The least direct gap lies at a point near k = (0.1, −0.39, 0.39). Here k is in the reciprocal axes of the conventional cell."]}, "run_times": {"relaxation_and_ground_state": ["r²SCAN+rVV10 single point, 2 runs (20 atoms, 48 k-points, spin-polarised): 6 to 7 s each on 16 vCPUs.", "r²SCAN+rVV10 relaxation, 5 runs (20 atoms): from 6 s (36 k-points, 8 steps) to 19 s (48 k-points, 16 steps) on 16 vCPUs, summing to 49 s.", "r²SCAN+rVV10 single point with band energies, 2 runs (20 atoms, 60 k-points): 6 s (bands at 61 k-points) and 7 s (bands at 180 k-points) on 16 vCPUs.", "Together these used 20 vCPU-minutes."]}}